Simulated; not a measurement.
{"formula": "V2Ni3Si", "space_group": "R-3m", "property": "altermagnetism and spin splitting", "method": {"name": "r²SCAN", "program": "dft", "known_error": "Its classing of a given order agreed with a second analysis for all 137 antiferromagnets in our tests, so it is as sure as the calculated order and structure."}, "notes": ["The remaining notes are on the crystal's structure and ground state.", "r²SCAN can give a metal moments that are too large, or that the real one lacks, and can choose the wrong order.", "r²SCAN's large moments on V made several metals' volumes over 5% too large in our tests."], "structure": {"cell": {"a": 4.692, "c": 11.091}, "sites": [["V", "6c", 0, 0, 0.3772], ["Ni", "9d", 0.5, 0, 0.5], ["Si", "3a", 0, 0, 0]], "relaxed_in": "r²SCAN", "starting_structure": "a calculated one from the Alexandria database"}, "values": {"is_altermagnet": false, "largest_spin_moment_within_a_sphere_μB": 1.59}, "ground_state": {"method": "r²SCAN", "program": "dft", "energy_above_hull_meV_per_atom": 0, "magnetic_order": "antiferromagnetic"}, "notes_on_the_results": {"notes": ["In the calculated order, spins are parallel out to 2.72 Å, and opposed in all of the V–V pairs at 2.88 Å. The real crystal's pattern can be another.", "It isn't an altermagnet, since a translation takes one spin's atoms to the other's, which makes the two spins' bands the same at every k-point. None of the orders that were searched is one."]}}